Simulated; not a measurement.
{"formula": "TlBaBr3", "space_group": "Cmcm", "property": "relaxed structure and formation energy", "method": {"name": "r²SCAN+rVV10", "program": "our DFT code"}, "notes": ["A learned potential took the relaxation's first steps, and DFT finished it. No distortion of lower symmetry was looked for, except any that an order of spins or orbitals brings, so the crystal may be unstable against one.", "The values with spin–orbit coupling rest on a further run, with no atom moved. All the others leave it out. In our tests on six compounds, our DFT code and VASP differed by 0.01 eV per atom on average in the coupling's effect on the formation energy.", "The hull is built from a list of measured and predicted phases of these elements, in the same method. Most of those were relaxed by a learned potential and then loosely by DFT, which in a few left the potential's cell as it was.", "Without spin–orbit coupling, which lowers free atoms of Tl, Pb, Bi and Po, the cohesive energy is too high.", "A label such as Br1 counts that element's sites, in the structure's order.", "Our list of phases has no other structure of this formula, so none was compared.", "Without spin–orbit coupling, the gap in r²SCAN+rVV10 of a halide of Tl or Pb is typically about 10% too narrow.", "With spin–orbit coupling a gap in r²SCAN+rVV10 is usually too narrow, so it needn't be nearer the real one than the gap without."], "values": {"formation_energy_eV_per_atom": -1.828, "energy_above_hull_meV_per_atom": 87, "cohesive_energy_eV_per_atom": 3.63, "band_gap_eV": 3.89, "gap_is_direct": false, "least_direct_gap_eV": 4.11, "density_g_per_cm3": 5.1, "volume_Å3_per_atom": 37.84, "magnetic_order": "none", "formation_energy_with_spin_orbit_eV_per_atom": -1.79, "band_gap_with_spin_orbit_eV": 3.64, "least_direct_gap_with_spin_orbit_eV": 3.86, "dimensions_of_bonding": 3, "is_polar": false, "nearest_neighbours_Å": {"Ba–Br": 3.16, "Tl–Br": 3.25}, "neighbours": {"Tl": "6 Br (2 at 3.25 and 4 at 3.47 Å) [TlBr₆ trigonal prism; 2 more Br at 3.90 Å]", "Ba": "6 Br (2 at 3.16 and 4 at 3.20 Å) [BaBr₆ octahedron, angles 86 to 94°]", "Br1": "2 Ba at 3.16 Å and 2 Tl at 3.25 Å", "Br2": "2 Ba at 3.20 Å and 2 Tl at 3.47 Å"}, "lowest_mixture_of_other_formulas": [{"formula": "BaBr2", "space_group": "Pnma", "share_of_atoms": 0.6, "formation_energy_eV_per_atom": -2.556, "structure_is_from": "the Materials Project"}, {"formula": "TlBr", "space_group": "Pm-3m", "share_of_atoms": 0.4, "formation_energy_eV_per_atom": -0.954, "structure_is_from": "the Materials Project"}], "energy_above_that_mixture_meV_per_atom": 87}, "structure": {"cell": {"a": 4.656, "b": 14.193, "c": 11.453}, "sites": [["Tl", "4c", 0, 0.2466, 0.25], ["Ba", "4a", 0, 0, 0], ["Br", "4c", 0, 0.906, 0.25], ["Br", "8f", 0, 0.3541, 0.5635]], "relaxed_in": "r²SCAN+rVV10", "before_relaxation": {"source": "a calculated one from the Alexandria database", "space_group": "Cmcm", "cell": {"a": 4.691, "b": 14.956, "c": 11.673}, "sites": [["Tl", "4c", 0, 0.2501, 0.25], ["Ba", "4a", 0, 0, 0], ["Br", "4c", 0, 0.9054, 0.25], ["Br", "8f", 0, 0.3602, 0.566]]}}, "notes_on_the_results": {"notes": ["Through its 6 Br, Tl shares faces with 2 Tl, edges with 2 Ba, and corners with 8 Ba. Through its 6 Br, Ba shares edges with 2 Tl and 2 Ba, and corners with 8 Tl and 2 Ba (Ba–Br–Ba 130°).", "The formation energy is relative to hcp Tl, bcc Ba and solid Br₂.", "The relaxed crystal is itself among the listed phases, one built by analogy with a form of TlCaBr₃.", "No moments survive from a start with parallel spins.", "The band gap is indirect, from Γ to the zone-boundary point k = (0, 1, 0). The least direct gap lies at the zone-boundary point k = (0, 1, 0). Here k is in the reciprocal axes of the conventional cell."], "on_the_method": {"known_error": "On compounds with a large volume per atom in our tests, it missed measured formation enthalpies by 0.06 eV per atom and volumes by 1.7% on average. Its competing phases and elements may have used any of our builds. Put on one zero, their energies agreed within 0.13 meV per atom in nine of ten, but about one magnetic run in fifty ended in another state."}}, "run_times": {"relaxation_and_ground_state": ["The learned potential PET-MAD, first guess at the structure, which DFT may not use (10 atoms): 10 s on 4 vCPUs (AMD EPYC).", "Our DFT code, r²SCAN+rVV10 single point, 2 runs (10 atoms, 24 k-points): 15 s and 16 s (spin-polarised) on 4 vCPUs (Intel Xeon).", "Our DFT code, r²SCAN+rVV10 relaxation (10 atoms, 24 k-points, 7 steps): 28 s on 4 vCPUs (Intel Xeon).", "Our DFT code, r²SCAN+rVV10 relaxation (10 atoms, 96 k-points, 2 steps): 12 s on 16 vCPUs (Intel Xeon).", "Our DFT code, r²SCAN+rVV10 single point with band energies (10 atoms, 24 k-points, bands at 62 k-points): 10 s on 16 vCPUs (Intel Xeon).", "Our DFT code, r²SCAN+rVV10 single point with band energies, 2 runs (10 atoms, 24 k-points): 9 s (bands at 8 k-points) and 12 s (bands at 17 k-points) on 4 vCPUs (Intel Xeon).", "Our DFT code, r²SCAN+rVV10+SOC single point with band energies, 2 runs (10 atoms, 24 k-points): 9 s (bands at 12 k-points) and 25 s (with a search for the band edges over many further k-points) on 16 vCPUs (Intel Xeon).", "Together these used 21 vCPU-minutes."]}}